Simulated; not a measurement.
{"formula": "Ir6Ga5Al", "space_group": "Immm", "property": "relaxed structure and formation energy", "method": {"name": "r²SCAN", "program": "our DFT code", "known_error": "On alloys and other crystals with few anions or none in our tests, it missed measured formation enthalpies by 0.05 eV per atom and volumes by 1.5% on average. Its competing phases and elements may have used any of our builds. Put on one zero, their energies agreed within 0.13 meV per atom in nine of ten, but about one magnetic run in fifty ended in another state."}, "notes": ["A learned potential took the relaxation's first steps, and DFT finished it. No distortion of lower symmetry was looked for, except any that an order of spins or orbitals brings, so the crystal may be unstable against one.", "The values with spin–orbit coupling rest on a further run, with no atom moved. All the others leave it out. In our tests on six compounds, our DFT code and VASP differed by 0.01 eV per atom on average in the coupling's effect on the formation energy.", "The hull is built from a list of measured and predicted phases of these elements, in the same method. Most of those were relaxed by a learned potential and then loosely by DFT, which in a few left the potential's cell as it was.", "In our tests the cohesive energies of 22 transition metals missed by 0.4 eV per atom on average, and a compound carries its elements' errors in proportion.", "The states at the Fermi level are averaged over about 0.1 eV.", "A label such as Ir1 counts that element's sites, in the structure's order.", "The formation energy is relative to fcc Ir, α-Ga and fcc Al.", "Our list of phases has no other structure of this formula, so none was compared."], "values": {"formation_energy_eV_per_atom": -0.525, "energy_above_hull_meV_per_atom": 15, "cohesive_energy_eV_per_atom": 5.57, "band_gap_eV": 0.0, "states_at_fermi_level_per_eV_per_atom": 0.27, "unenhanced_sommerfeld_coefficient_mJ_per_K2_per_mol_of_atoms": 0.63, "density_g_per_cm3": 15.35, "volume_Å3_per_atom": 13.78, "magnetic_order": "none", "formation_energy_with_spin_orbit_eV_per_atom": -0.497, "band_gap_with_spin_orbit_eV": 0.0, "states_at_fermi_level_with_spin_orbit_per_eV_per_atom": 0.26, "dimensions_of_bonding": 3, "is_polar": false, "nearest_neighbours_Å": {"Ir–Ga": 2.6, "Ir–Al": 2.61}, "neighbours": {"Ir1": "6 Ga (2 at 2.60 and 4 at 2.62 Å), 2 Al at 2.61 Å and 6 Ir (1 at 3.01, 4 at 3.02 and 1 at 3.03 Å)", "Ir2": "1 Al at 2.61 Å, 7 Ga (3 at 2.61, 3 at 2.62 and 1 at 2.64 Å) and 6 Ir (3 at 3.02 and 3 at 3.03 Å)", "Ga1": "8 Ir (4 at 2.61 and 4 at 2.62 Å), 4 Ga at 3.02 Å and 2 Al at 3.02 Å", "Ga2": "8 Ir at 2.62 Å and 6 Ga (4 at 3.02 and 2 at 3.03 Å)", "Ga3": "8 Ir (2 at 2.60, 4 at 2.61 and 2 at 2.64 Å), 2 Al at 3.01 Å and 4 Ga (2 at 3.02 and 2 at 3.03 Å)", "Al": "8 Ir at 2.61 Å and 6 Ga (4 at 3.01 and 2 at 3.02 Å)"}, "lowest_mixture_of_other_formulas": [{"formula": "IrGa", "space_group": "C2/m", "share_of_atoms": 0.833, "formation_energy_eV_per_atom": -0.441, "structure_is_by_analogy": true}, {"formula": "IrAl", "space_group": "Pm-3m", "share_of_atoms": 0.167, "formation_energy_eV_per_atom": -1.037, "structure_is_from": "the Materials Project"}], "energy_above_that_mixture_meV_per_atom": 15}, "structure": {"cell": {"a": 4.268, "b": 6.048, "c": 12.815}, "sites": [["Ir", "4g", 0, 0.2508, 0], ["Ir", "8l", 0, 0.2495, 0.3337], ["Ga", "2b", 0, 0.5, 0.5], ["Ga", "4i", 0, 0, 0.1669], ["Ga", "4j", 0.5, 0, 0.3348], ["Al", "2c", 0.5, 0.5, 0]], "relaxed_in": "r²SCAN", "before_relaxation": {"source": "a calculated one from the Alexandria database", "space_group": "Immm", "cell": {"a": 4.32, "b": 6.12, "c": 12.907}, "sites": [["Ir", "4g", 0, 0.2515, 0], ["Ir", "8l", 0, 0.2492, 0.334], ["Ga", "2b", 0, 0.5, 0.5], ["Ga", "4i", 0, 0, 0.1668], ["Ga", "4j", 0.5, 0, 0.3344], ["Al", "2c", 0.5, 0.5, 0]]}}, "notes_on_the_results": {"notes": ["The IrGa in the mixture lies 11 meV per atom below a measured form, which is in space group Pm-3m (COD 1523837).", "The relaxed crystal is itself among the listed phases, one from Alexandria.", "No lower state came from starting with parallel spins."]}, "run_times": {"relaxation_and_ground_state": ["The learned potential PET-MAD, first guess at the structure, which DFT may not use (12 atoms): 11 s on 4 vCPUs (AMD EPYC).", "Our DFT code, r²SCAN single point, 5 runs (12 atoms): from 10 s (192 k-points, light settings) to 24 s (540 k-points) on 4 vCPUs (AMD EPYC), summing to 82 s.", "Our DFT code, r²SCAN relaxation (12 atoms, 240 k-points, 4 steps): 9 s on 16 vCPUs (AMD EPYC).", "Our DFT code, r²SCAN single point with band energies (12 atoms, 243 k-points, bands at 220 k-points): 14 s on 16 vCPUs (AMD EPYC).", "Our DFT code, r²SCAN single point with density of states (12 atoms, 135 k-points, 1,080-point k-mesh for the density of states): 13 s on 16 vCPUs (AMD EPYC).", "Our DFT code, r²SCAN+SOC single point with density of states (12 atoms, 135 k-points, 1,080-point k-mesh for the density of states): 35 s on 16 vCPUs (AMD EPYC).", "Together these used 25 vCPU-minutes."]}}